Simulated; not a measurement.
{"formula": "MnGa", "space_group": "P4/mmm", "property": "dilute substitutional solute", "of": {"solute": "Mo"}, "method": {"name": "r²SCAN supercell, relaxed in a fixed cell and corrected for its strain", "program": "dft", "known_error": "In pure non-magnetic metals, plain r²SCAN missed 22 measured heats of solution by 0.13 eV on average and up to 0.5, 32 changes of volume by 0.6 Å³ and up to 3.8, with transition metals' the worst, and 18 bindings with a vacancy by 0.07 eV and up to 0.2, and all three heats at saturation were 0.3 to 0.7 eV too high; no compound was checked; no magnet was checked in this functional."}, "notes": ["One atom of Mo took the place of one of Mn or Ga in an antiferromagnetic supercell of 64 atoms that repeats every 10.7 Å, and the atoms were relaxed in the fixed cell. Each of two unlike sites was calculated.", "The remaining notes are on the crystal's structure and ground state.", "r²SCAN can give a metal moments that are too large, or that the real one lacks, and can choose the wrong order.", "r²SCAN's large moments on Mn made several metals' volumes over 5% too large in our tests."], "caution": "The crystal's structure or ground state is in some doubt; see the notes after the results.", "values": {"replaces": "Mn", "heat_of_solution_from_its_element_eV": 0.44, "chemical_potential_of_the_replaced_atom_for_that_heat_from_its_element_eV": -0.4, "heat_of_solution_at_saturation_eV": 0.73, "change_of_volume_Å3_per_solute_atom": 2.3, "solute_moment_μB": 0.3}, "structure": {"cell": {"a": 2.78, "c": 3.654}, "sites": [["Mn", "1a", 0, 0, 0], ["Ga", "1d", 0.5, 0.5, 0.5]], "relaxed_in": "r²SCAN", "starting_structure": "a calculated one from the Materials Project"}, "ground_state": {"method": "r²SCAN", "program": "dft", "energy_above_hull_meV_per_atom": 0, "magnetic_order": "antiferromagnetic"}, "notes_on_the_results": {"notes": ["Its heat of solution on Mn is 0.44 eV, counted from bcc Mo (space group Im-3m). That is for the growth of the host that favours the solute most, with a chemical potential, counted from the element at 0 K, of −0.40 eV for Mn, in equilibrium with solid MnGa₄ from the Materials Project. The heat would be 1.07 eV on Ga, in the growth that favours each. So those differences needn't be site preferences. The Mo prefers the site of Mn to that of Ga by 0.92 eV where the host is grown poorest in Mn, and the site of Mn to that of Ga by 0.35 eV where it is poorest in Ga. At saturation the heat on Mn is 0.73 eV, with chemical potentials, counted from the elements at 0 K, of −0.19 eV for Mo and −0.29 eV for Mn, in equilibrium with solid MoGa₂ from Alexandria and solid Mo₃Ga from the Materials Project. That heat depends on how stable solid MoGa₂ really is, for which only a predicted structure was used. The higher the heat at saturation, the less dissolves.", "With the Mo on Mn, relaxing moves the nearest atoms: 8 Ga by 0.01 Å outwards; 4 Mn by 0.04 Å outwards. The Mo stays on the site, and as nearest neighbours has 8 Ga at 2.70 Å and 4 Mn at 2.82 Å. By the cell's stress and the host's bulk modulus, each atom of Mo would swell the crystal by 2.3 Å³, or 16% of a mean atom's volume. The Mo has a moment of 0.35 μB. A real solute's may fluctuate or be screened, which this calculation can't show, and its size and heat depend on it. The cell has a net moment of 2.31 μB, against the solute's.", "On Ga the Mo would change the volume by +2.3 Å³, has next to no moment, and has 8 Mn at 2.68 Å and 4 Ga at 2.77 Å.", "No site between the atoms was calculated. Each cell was relaxed again after the Mo had been pushed 0.3 Å off its place, so that no symmetry could hold it. That gained no more than 0.02 eV. A lower form may still have been missed. Zero-point motion and the entropy of vibrations are left out.", "The remaining notes are on the crystal's structure and ground state.", "Against the structure on which the magnetic orders were first compared, the lowest one's relaxation strains the crystal by up to 3.6%."]}, "run_times": {"this_property": ["Choice of a supercell: 3 s on 16 vCPUs (AMD EPYC).", "r²SCAN single point (4 atoms, 3,072 k-points, spin-polarised): 14 s on 4 vCPUs (AMD EPYC).", "r²SCAN single point, 2 runs (4 atoms, 3,072 k-points, spin-polarised): 15 to 16 s each on 4 vCPUs (AMD EPYC).", "r²SCAN single point, 8 runs (64 atoms, spin-polarised): from 30 s (16 k-points) to 3.4 min (192 k-points) on 16 vCPUs (AMD EPYC), summing to 11 min.", "r²SCAN single point (64 atoms, 192 k-points, spin-polarised): 9.7 min on 32 vCPUs (Intel Xeon).", "r²SCAN relaxation in a fixed cell, 7 runs (64 atoms, 16 k-points, spin-polarised): from 33 s (4 steps) to 2.8 min (6 steps) on 16 vCPUs (AMD EPYC), summing to 9.7 min.", "Together these used 11 vCPU-hours.", "Its runs, timed or not, include those on the perfect crystal, but not any shared ones behind its elements' energies and its competing phases."]}}